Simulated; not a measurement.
{"formula": "BaCa3Zn2", "space_group": "P4mm", "property": "surface energy and work function", "of": {"face": "(1 0 1)", "terminations": ["Zn, with BaCa at 1.23 Å beneath it as cut", "Zn, with Ca at 1.26 Å beneath it as cut"]}, "method": {"name": "r²SCAN on a slab", "program": "dft", "known_error": "In our r²SCAN tests, work functions were 0.2 eV too low on average and up to 0.7 (37 faces of 16 crystals), and five elements' mean surface energies within 21% of measurement; compounds' are untested."}, "notes": ["The surface stress is rough: in our test on one face of a metal, it went from 0.8 to 1.9 N/m with the mesh and the thickness.", "The cut parts a slightly buckled plane of atoms, and a face that ends in the whole plane can have very different values.", "The cut breaks 11.1 Ca–Zn (3.12 to 3.21 Å), 9.2 Ca–Ca (3.80 to 3.99 Å), 3.7 Ba–Ca (4.42 Å), 3.7 Ba–Zn (3.46 Å) and 1.8 Ba–Ba (3.80 Å) bonds per nm², for the two new faces together.", "The slab's two sides differ, so its energy and stress are their means, and any pair of numbers is in the order of the terminations.", "The slab is bare and stoichiometric. A learned potential (PET-OMat) chose its cut and starting positions, from which r²SCAN relaxed it, with its middle held. A reconstruction may have been missed, and no other thickness was tried."], "structure": {"cell": {"a": 3.804, "c": 13.717}, "sites": [["Ba", "1a", 0, 0, 0], ["Ca", "1a", 0, 0, 0.2744], ["Ca", "1b", 0.5, 0.5, 0.4896], ["Ca", "1b", 0.5, 0.5, 0.7446], ["Zn", "1a", 0, 0, 0.6174], ["Zn", "1b", 0.5, 0.5, 0.1588]], "relaxed_in": "r²SCAN", "starting_structure": "a calculated one from the Open Quantum Materials Database", "slab": {"atoms": 24, "thickness_A": 14.7, "surface_cell": {"a": 3.8, "b": 14.23, "gamma": 90.0}}}, "values": {"mean_surface_energy_J_per_m2": 0.66, "work_function_eV": [2.87, 3.05], "mean_tensile_surface_stress_averaged_over_directions_N_per_m": 0.2, "outer_atoms_move_out_from_slab_middle_A": [{"Zn": -0.3}, {"Zn": -0.49}]}, "ground_state": {"method": "r²SCAN", "program": "dft", "energy_above_hull_meV_per_atom": 22, "magnetic_order": "none"}, "notes_on_the_results": {"notes": ["Relaxing forms new Ca–Zn bonds of 3.47 Å in place of severed ones.", "Another cut of this face gives 0.68 J/m², as the mean of its two sides."]}, "run_times": {"this_property": ["The learned potential PET-OMat, first guess at the structure, which DFT may not use (6 atoms): 8 s on 4 vCPUs (Intel Xeon).", "The learned potential PET-OMat, screening and relaxations of candidate slabs, 3 runs (at most 112 atoms): from 34 s (1 face) to 2.4 min (14 faces) on 16 vCPUs (Intel Xeon), summing to 3.9 min.", "r²SCAN relaxation in a fixed cell (6 atoms, 100 k-points, cell with vacuum, 4 steps): 33 s on 4 vCPUs (Intel Xeon).", "r²SCAN relaxation in a fixed cell, 4 runs (cell with vacuum, 5 steps): from 54 s to 2.2 min (both of those: 24 atoms, 30 k-points) on 16 vCPUs, summing to 6.3 min.", "r²SCAN single point, 4 runs (6 atoms): from 38 s (225 k-points, cell with vacuum) to 2.1 min (1,080 k-points) on 4 vCPUs (Intel Xeon), summing to 5.2 min.", "r²SCAN single point, 5 runs: from 23 s (12 atoms, 540 k-points) to 2.0 min (24 atoms, 60 k-points, cell with vacuum) on 16 vCPUs, summing to 6.4 min.", "Together these used 4.8 vCPU-hours.", "These runs were for 5 cuts of its faces together."]}}